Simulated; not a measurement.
{"formula": "Pb2MoO5", "space_group": "C2/m", "property": "electric field gradients and quadrupole couplings", "method": {"name": "r²SCAN", "program": "dft", "known_error": "In our tests on 74 crystals, 83 quadrupole couplings of various elements lay typically 10% from the measured ones, and within 25% four times in five, though small ones can be far off."}, "notes": ["The gradients are for atoms at rest. Vzz is the tensor's principal value of largest size. A coupling is the size of eQVzz/h, for the isotope's tabulated quadrupole moment Q (Stone, IAEA, INDC(NDS)-0833, 2021). A site's number counts its element's sites in the structure's order.", "Spin–orbit coupling is left out, which can move the gradients at and beside Pb. In our tests it moved some heavy elements' by next to nothing, and Bi's in Bi₂Se₃ by over half.", "We haven't compared a gradient at Pb1 and Pb2 with measurement, so the known error doesn't cover it.", "The remaining notes are on the crystal's structure and ground state.", "In a wide-gap oxide of Ti, V, Nb, Ta, Mo or W, the gap in r²SCAN is typically 0 to 15% below the measured edge of absorption, by our tests."], "values": {"sites": {"Pb1": {"Vzz_1e21_V_per_m2": -40.3, "asymmetry": 0.72}, "Pb2": {"Vzz_1e21_V_per_m2": -40.0, "asymmetry": 0.63}, "Mo": {"Vzz_1e21_V_per_m2": -3.63, "asymmetry": 0.57, "isotope": "95Mo", "quadrupole_coupling_size_MHz": 1.93, "highest_NQR_line_MHz": 0.548}, "O1": {"Vzz_1e21_V_per_m2": -0.64, "asymmetry": 0.02, "Vzz_axis": "at 51° to its shortest bond (to Pb)", "isotope": "17O", "quadrupole_coupling_size_MHz": 0.398, "highest_NQR_line_MHz": 0.119}, "O2": {"Vzz_1e21_V_per_m2": 2.22, "asymmetry": 0.3, "Vzz_axis": "towards a neighbouring Mo", "isotope": "17O", "quadrupole_coupling_size_MHz": 1.37, "highest_NQR_line_MHz": 0.405}, "O3": {"Vzz_1e21_V_per_m2": 2.14, "asymmetry": 0.1, "Vzz_axis": "at 24° to its shortest bond (to Mo)", "isotope": "17O", "quadrupole_coupling_size_MHz": 1.33, "highest_NQR_line_MHz": 0.397}, "O4": {"Vzz_1e21_V_per_m2": 1.67, "asymmetry": 0.56, "Vzz_axis": "at 15° to its shortest bond (to Mo)", "isotope": "17O", "quadrupole_coupling_size_MHz": 1.03, "highest_NQR_line_MHz": 0.294}}}, "structure": {"cell": {"a": 14.26, "b": 5.818, "c": 7.358, "beta": 113.52}, "sites": [["Pb", "4i", 0.0122, 0, 0.2545], ["Pb", "4i", 0.364, 0, 0.8868], ["Mo", "4i", 0.3312, 0, 0.3395], ["O", "4g", 0, 0.247, 0], ["O", "4i", 0.2008, 0, 0.3031], ["O", "4i", 0.4102, 0, 0.599], ["O", "8j", 0.1449, 0.2578, 0.7795]], "relaxed_in": "r²SCAN", "starting_structure": "a measured one from the Crystallography Open Database"}, "ground_state": {"method": "r²SCAN", "program": "dft", "energy_above_hull_meV_per_atom": 0, "magnetic_order": "none"}, "notes_on_the_results": {"notes": ["By Löwdin's projections, O2's p orbital along the axis of Vzz holds 1.53 electrons, and the two across it 1.66 each on average; O3's p orbital along the axis of Vzz holds 1.55 electrons, and the two across it 1.66 each on average; O4's p orbital along the axis of Vzz holds 1.54 electrons, and the two across it 1.63 each on average. These counts move charge from anions to cations, so they compare only between sites with like neighbours, and to about 0.03 electron. In our tests an imbalance of under 0.2 electron followed the gradient poorly."]}, "run_times": {"this_property": ["r²SCAN single point with electric field gradients (16 atoms, 135 k-points): 7 s on 16 vCPUs (AMD EPYC).", "r²SCAN single point (16 atoms, 135 k-points): 9 s on 16 vCPUs (AMD EPYC).", "Together these used 4.3 vCPU-minutes."]}}